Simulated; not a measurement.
{"formula": "YNi2PaO6", "space_group": "P2_1/c", "property": "effective masses", "method": {"name": "r²SCAN+U without spin–orbit coupling or phonons, as the bare bands' conductivity masses, averaged over each edge's carriers at 300 K", "program": "The DFT code and BoltzTraP2 26.3.1"}, "notes": ["A carrier's mass is the harmonic mean over directions.", "The distance to the next band is the least at one k-point, among the states within 0.1 eV of the edge.", "The moments are held in their order, which a real crystal may have lost at 300 K. Another order, even of nearly the same energy, can halve or double a heavy mass.", "These masses can depend strongly on the U, and with the same U two codes differed by a quarter in one of our tests. Real carriers in such a crystal may hop as small polarons, which are left out.", "In reality an actinide's 5f bands are much changed by spin–orbit coupling and by correlation, which are left out, so the figures for any edge that is made of them are only a rough guide.", "Coordinates of k are in the reciprocal axes of the conventional cell.", "The remaining notes are on the crystal's structure and ground state.", "Few compounds of Pa have been made, so a missing competing phase is likelier than usual.", "In our tests on oxides of divalent Mn or Ni, the gap in r²SCAN with a U was mostly too narrow, by up to 1.8 eV.", "r²SCAN+U can choose the wrong magnetic order, or give one to a crystal that really has none."], "caution": "Some of these results are doubtful; see the notes after them.", "structure": {"cell": {"a": 5.481, "b": 5.587, "c": 9.873, "beta": 123.13}, "sites": [["Y", "2a", 0, 0, 0], ["Ni", "4e", 0.2322, 0.0228, 0.7482], ["Pa", "2d", 0.5, 0, 0.5], ["O", "4e", 0.1051, 0.127, 0.2527], ["O", "4e", 0.2452, 0.6575, 0.0811], ["O", "4e", 0.4375, 0.1711, 0.0856]], "relaxed_in": "r²SCAN+U (U = 2.4 eV on Ni)", "starting_structure": "a calculated one from the Alexandria database"}, "values": {"electron_mass_mₑ": 13, "electron_masses_by_direction_mₑ": {"along b": 8.4, "at 12° from the normal to the bc plane": 14, "at 12° from c": 23}, "electron_density_of_states_mass_mₑ": 8.9, "effective_density_of_conduction_states_at_300_K_per_cm3": 6.7e+20, "conduction_bottom_at": "zone-boundary point k = (0.5, 0, 0)", "distance_to_the_next_conduction_band_of_its_spin_eV": 0.02, "hole_mass_mₑ": 4.8, "hole_masses_by_direction_mₑ": {"along b": 3.3, "at 21° from [101]": 5.4, "at 16° from [10−1]": 7.3}, "hole_density_of_states_mass_mₑ": 6.0, "effective_density_of_valence_states_at_300_K_per_cm3": 3.7e+20, "valence_top_at": "zone-boundary point k = (0.5, 0, 0)", "distance_to_the_next_valence_band_of_its_spin_eV": 0.0}, "ground_state": {"method": "r²SCAN+U", "program": "dft", "energy_above_hull_meV_per_atom": 267, "magnetic_order": "antiferromagnetic"}, "notes_on_the_results": {"on_the_method": {"known_error": "We have no test on magnets or on bands as narrow as its electrons' and holes', whose masses depend strongly on the functional and the U, and whose real carriers often hop as small polarons."}}, "run_times": {"this_property": ["r²SCAN+U single point with band energies, 6 runs (20 atoms, 150 k-points, spin-polarised): from 2.0 min (bands at 1 k-point) to 6.0 min (bands at 320 k-points) on 16 vCPUs (Intel Xeon), summing to 22 min.", "BoltzTraP2, band interpolation and Boltzmann transport (20 atoms, 24 bands, 505 irreducible k-points): 8 s on 4 vCPUs (AMD EPYC).", "Together these used 6.0 vCPU-hours."]}}